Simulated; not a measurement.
{"formula": "Au6ZnGa2", "space_group": "C2/m", "property": "Bader charges", "method": {"name": "r²SCAN, with Bader's analysis of the density", "program": "our DFT code", "known_error": "In our tests on over 100 crystals, our DFT code's and VASP's mean charges of an element differed by 0.01 e in the median, and by about 0.3 e at most, in perchlorates, where our DFT code's match a calculation with all the electrons."}, "notes": ["Sites are numbered by element in the order of the structure's list, and are given only where an element's atoms differ by 0.05 e or more.", "A Bader charge is not an oxidation state: in a salt it's usually smaller, and in an alloy it also counts how the atoms share the space.", "Our own script averages the atoms' charges, and gives any maximum of the density on a bond between two like atoms of a non-metal or metalloid to those atoms.", "Electrons between the atoms, as in an electride, count as an atom's unless the density has a maximum there.", "The values leave out spin–orbit coupling."], "structure": {"cell": {"a": 11.859, "b": 4.15, "c": 7.673, "beta": 116.22}, "sites": [["Au", "4i", 0.048, 0, 0.3617], ["Au", "4i", 0.2948, 0, 0.4092], ["Au", "4i", 0.4049, 0, 0.1096], ["Zn", "2a", 0, 0, 0], ["Ga", "4i", 0.2059, 0, 0.7917]], "relaxed_in": "r²SCAN", "starting_structure": "a calculated one from the Alexandria database"}, "values": {"mean_charges_e": {"Au": -0.37, "Zn": 0.66, "Ga": 0.77}, "charges_of_unlike_sites_e": {"Au1": -0.27, "Au2": -0.31, "Au3": -0.52}, "mean_basin_volumes_Å3": {"Au": 21.6, "Zn": 13.1, "Ga": 13.5}}, "ground_state": {"method": "r²SCAN", "program": "our DFT code", "energy_above_hull_meV_per_atom": 79, "magnetic_order": "none"}, "run_times": {"this_property": ["Our DFT code, r²SCAN single point with Bader charges (9 atoms, 525 k-points): 26 s on 16 vCPUs (Intel Xeon)."]}}